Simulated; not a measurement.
{"formula": "KCeCr2O8", "space_group": "P-3m1", "property": "refractive index and optical absorption", "method": {"name": "r²SCAN+U by independent particles, moved to HSE06's gap, without excitons, local fields, phonons or spin–orbit coupling", "program": "dft", "known_error": "We have no test on magnets, and in our tests on 54 other crystals with direct gaps over 1.2 eV, it missed the refractive index measured below the gap by 3% on average."}, "notes": ["Spin–orbit coupling, which is left out, splits a partly filled f shell, and may change the gap and this spectrum markedly.", "The onsets share the error of HSE06's gap. We have no test on such magnets, and in our tests on 44 magnetic insulators of 3d metals HSE06 missed the measured gap by 0.7 eV on average.", "The remaining notes are on the crystal's structure and ground state.", "In our tests on UO₂, CeO₂ and CeF₃, the gap in r²SCAN+U was about 1 to 3 eV too narrow (against the measured gaps in Chen and Kaltsoyannis, J. Phys. Chem. C 126, 11426, 2022; Lukens et al., Chemical Science, 2023; and Itoh et al., Journal of Luminescence, 2009).", "r²SCAN+U can choose the wrong magnetic order, or give one to a crystal that really has none."], "caution": "Some of these results are doubtful; see the notes after them.", "values": {"refractive_index_at_long_wavelengths": 1.86, "electronic_permittivity": 3.46, "refractive_index_at_589_nm": 1.93, "refractive_index_at_589_nm_by_polarisation": {"across c": 1.9, "along c": 1.98}, "birefringence_at_long_wavelengths": 0.045, "birefringence_at_589_nm": 0.08, "abbe_number": null, "onset_of_direct_absorption_at_1_per_μm_eV": 2.02, "onset_above_band_gap_eV": 0.09, "onset_of_direct_absorption_at_10_per_μm_eV": 4.85, "direct_absorption_at_589_nm_per_μm": 2.2, "efficiency_of_an_ideal_solar_cell_0.5_μm_thick_by_direct_absorption_percent": 9.6}, "structure": {"cell": {"a": 5.796, "c": 7.617}, "sites": [["K", "1a", 0, 0, 0], ["Ce", "1b", 0, 0, 0.5], ["Cr", "2d", "1/3", "2/3", 0.2241], ["O", "2d", "1/3", "2/3", 0.0152], ["O", "6i", 0.1778, 0.8222, 0.2966]], "relaxed_in": "r²SCAN+U (U = 1 eV on Ce and 1 eV on Cr)", "starting_structure": "a calculated one from the Alexandria database"}, "ground_state": {"method": "r²SCAN+U", "program": "dft", "energy_above_hull_meV_per_atom": 63, "magnetic_order": "ferromagnetic", "kind_of_order_is_decided_in_this_method": false}, "notes_on_the_results": {"notes": ["Every transition is moved up by 1.67 eV, which makes the least direct gap 1.93 eV, as in HSE06. That is also its band gap.", "The transition across r²SCAN+U's least direct gap, at Γ, is forbidden or nearly so: its Kane energy 2|p|²/m is under 0.01 eV. The first transition at that point whose mean Kane energy is 1 eV or more lies 2.89 eV higher.", "The polarisations' onsets lie close together: their spread, from where one reaches 1 per μm to where all do, is 0.03 eV.", "Up to 9 eV, the mean ε₂, smoothed by 0.1 eV, has peaks of 0.30 at 2.1 eV, 7.0 at 5.2 eV, 5.3 at 6.7 eV and 5.5 at 8.3 eV.", "Light of 589 nm lies above the direct gap, so the index there is the real part of a complex one, which we haven't tested and which can change fast with the wavelength. The mean index doesn't rise from 656 nm to 486, where it is 1.94 and 1.91, so it has no Abbe number.", "Sunlight (AM1.5G) offers 16.3 mA/cm² above the band gap of 1.93 eV, of which a film 500 nm thick on a mirror, with no reflection at its front, absorbs 6.5. With only the radiative loss of a perfect absorber with that gap, a film's efficiency would be 9.6%. That is as uncertain as the absorption near the edge.", "The shift exceeds the gap that it corrects, so the strength of the absorption near the edge is uncertain. Where that absorption is strong, the index is uncertain too, even at long wavelengths. In a magnet one shift for all transitions is crude, and those within an ion's own shell, which colour many such crystals, are missing. r²SCAN+U misplaces the f levels of Ce, so the transitions from or to them are unreliable.", "The remaining notes are on the crystal's structure and ground state.", "The magnetic order is undecided, since the lowest states are too close to rank with confidence."]}, "run_times": {"this_property": ["HSE06 single point with band energies (12 atoms, 36 k-points, bands at 4 k-points, spin-polarised): 5.2 min on 16 vCPUs (Intel Xeon).", "r²SCAN+U single point with independent-particle optics, 2 runs (12 atoms, 192 k-points, spin-polarised): 37 s (1 k-point for the optics, 37 empty bands) and 6.6 min (66 empty bands, k·p interpolation between the k-points) on 16 vCPUs (Intel Xeon).", "Together these used 3.3 vCPU-hours."]}}